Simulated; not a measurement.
{"material": "amorphous SiO₂/largely crystalline HfO₂ with an oxide layer of 75% Nd and 25% Sr", "family": "dipole layers between amorphous silica and largely crystalline hafnia", "design": {"dopant": "Nd", "codopant": "Sr", "share": 25}, "added_cations_1e14_per_cm2": {"Nd": 5.44, "Sr": 1.81}, "method": "Learned potentials made this structure. NEP89 quenched the two films, and PET-MAD relaxed them, and then, with every mass set to 25 u, melted the middle of the stack at 5000 K, held it at 3200 K for 4.5 ps, cooled it to 1400 K in 9 ps and then to 100 K, and relaxed it. r²SCAN in our DFT code at 500 eV (PAW, Γ point, dipole correction) then relaxed it for up to 12 steps, towards 0.12 eV/Å. Atoms tagged 0 stayed where the potentials put them, and those tagged 2 moved as one body. The undoped stacks' and crystalline oxides' values were calculated beforehand in our DFT code, with the same PAW files. A threshold shift is the vacuum step of a blank, which is the same stack with a layer of HfO₂, less this stack's. The learned potential is poor for open 4f shells, so it melted La in place of Nd, and only the DFT relaxation tells the two apart. There Nd is trivalent, with its 4f electrons held in the core, so their levels are left out of the gap.", "check_against_measurements": "This method missed its check: for six elements, differences between mean shifts were 0.32 V off, where 0.25 was allowed and predicting no change gives 0.44. That supports a large change's direction, and not its size. The other quantities are unchecked. No measured shift was compared for Nd. Measured with Sr alone, in other stacks: the most negative of five caps of unknown dose (Kirsch et al., Applied Physics Letters, 2008), whose shifts were 0.25 to 0.6 V in size (Sivasubramani et al., VLSI Symposium 2007).", "limits": "There is no silicon channel, gate metal or fixed charge, and the layer was put at the interface by hand. The potentials have no explicit long-range electrostatics. PET-MAD's energies favour large dipoles more than r²SCAN's do, so it probably exaggerates differences between layers. The slab's free faces can set its gap. The melt's height is fixed by an assumed volume for each oxide, which the added thickness mostly repeats.", "note": "This is one small glass. Its step scatters from glass to glass by 0.6 to 1.2 V, depending on the layer, so only the mean of many is a prediction. A state's shares are as our DFT code divides it among the atoms, and another division would give other shares.", "caution": "Some of these results are doubtful; see the notes after them.", "zero_of_the_shifts": "The blank only adds HfO₂ to HfO₂, which should shift nothing, yet its vacuum step lies 0.26 ± 0.05 V from that of the stack with no layer, for an unknown cause. So the zero of these shifts is unsure by about that much, and those from the blank were mostly more negative than the measured ones.", "threshold_shift_of_all_cells_V": {"mean": -0.916, "standard_error": 0.079, "cells": 127, "mean_from_the_stack_with_no_layer": -0.652}, "r2SCAN": {"vacuum_step_hafnia_less_silica_eV": -0.117, "slab_gap_eV": 3.797, "highest_filled_state_shares": {"O": 0.93, "Si": 0.0, "Hf": 0.0, "Nd": 0.06, "Sr": 0.0}, "lowest_empty_state_shares": {"O": 0.35, "Si": 0.03, "Hf": 0.01, "Nd": 0.61, "Sr": 0.0}, "threshold_shift_V": -1.383, "largest_force_left_eV_per_angstrom": 0.11, "dopants": {"Nd": {"effective_coordination_number": 4.9, "oxygen_bond_angstrom": 2.372, "share_of_its_oxygens_on_Si": 0.57, "share_of_its_oxygens_on_Hf": 0.5}, "Sr": {"effective_coordination_number": 5.35, "oxygen_bond_angstrom": 2.502, "share_of_its_oxygens_on_Si": 1.0, "share_of_its_oxygens_on_Hf": 0.0}}, "Si_O_Si_bridges": 40, "oxygens_on_one_Si": 16, "O_O_bonds": 0}, "structure_from_the_learned_potentials": {"cell_angstrom": [10.5, 10.5, 29.0], "elements": "O Si O O O O Si O O O Si O O O Si O O Si O Si O Si O O O Si O Si Si O Si Si O O O O Si O O O O O Si O O O O O Si Si Si Si O O O O O O O O Si O O Si Si Si O O Si O Si O O Hf O Hf Hf Hf Hf O Hf O Hf Hf O O Hf O Hf O Hf O Hf O O Hf O O O Hf O Hf O O O O O O O O O O Hf O O O O O O O O O O O Hf Hf Hf O Hf O O Hf O O O O Hf O Hf O Hf O O O O Nd O Nd O O Nd O O Sr Nd O O Nd Nd O O Sr O", "tags": "0101000010011010010001010111010000100011110111101101010110111110100100111122112212211212121122221111122122211221212221111222122111121211122221211111111111111111111", "positions_angstrom": [[2.121, 7.28, 5.068], [6.81, 9.254, 9.595], [10.264, 1.556, 7.803], [5.557, 3.634, 12.964], [2.691, 8.242, 7.557], [8.355, 8.876, 6.622], [4.831, 10.38, 5.952], [0.05, 10.174, 5.842], [2.437, 1.824, 18.166], [6.27, 8.581, 8.19], [0.687, 0.964, 6.579], [2.437, 8.658, 11.741], [1.45, 2.384, 9.744], [10.127, 7.461, 5.439], [7.426, 1.07, 10.864], [0.096, 8.623, 7.855], [5.405, 4.219, 6.218], [5.977, 4.935, 9.801], [1.073, 3.748, 7.408], [0.381, 2.865, 8.562], [3.674, 9.359, 5.373], [0.164, 9.816, 15.12], [3.021, 3.514, 5.545], [5.746, 8.624, 15.6], [0.8, 4.905, 5.084], [5.125, 2.796, 11.679], [8.161, 8.444, 10.029], [8.456, 1.314, 15.155], [0.868, 6.426, 5.652], [5.435, 3.481, 10.221], [1.425, 3.586, 5.832], [3.498, 0.993, 8.174], [4.831, 1.484, 5.477], [4.603, 10.494, 7.544], [7.179, 0.347, 9.416], [6.742, 6.724, 6.46], [9.913, 8.779, 6.392], [4.023, 2.496, 7.776], [3.348, 0.672, 9.731], [0.913, 0.132, 16.317], [5.988, 1.375, 11.602], [1.493, 7.35, 9.763], [6.857, 8.356, 6.704], [1.8, 0.676, 11.869], [8.927, 4.714, 11.899], [9.893, 3.833, 9.371], [8.233, 7.909, 12.706], [1.055, 6.288, 7.27], [1.072, 7.792, 11.362], [8.75, 8.846, 11.506], [1.317, 7.613, 8.16], [5.715, 6.995, 15.297], [0.813, 2.128, 5.429], [8.273, 2.409, 10.746], [2.126, 0.716, 7.322], [1.308, 9.6, 13.962], [3.513, 2.538, 11.584], [6.137, 9.443, 5.708], [7.575, 4.793, 9.661], [10.36, 8.856, 11.299], [2.384, 9.961, 12.786], [10.226, 8.287, 15.485], [4.691, 6.28, 16.345], [5.452, 5.758, 6.831], [8.728, 3.964, 10.506], [3.242, 7.932, 6.04], [4.287, 6.706, 6.224], [5.545, 6.032, 10.885], [4.372, 2.923, 6.233], [5.309, 5.519, 8.438], [2.475, 1.631, 10.755], [8.189, 10.407, 11.762], [4.293, 2.089, 19.998], [7.864, 5.854, 18.721], [2.588, 3.431, 21.911], [4.339, 4.846, 22.397], [4.207, 5.821, 18.287], [9.645, 3.196, 19.81], [4.338, 10.093, 22.41], [6.093, 5.958, 22.117], [6.173, 8.487, 19.792], [9.587, 3.428, 21.915], [0.838, 4.843, 22.397], [2.62, 8.372, 19.743], [4.329, 0.529, 16.495], [2.588, 0.706, 22.114], [9.6, 8.401, 19.835], [4.337, 8.719, 23.882], [0.814, 0.533, 18.587], [7.834, 3.47, 23.87], [4.384, 0.64, 18.564], [9.52, 4.57, 18.319], [9.589, 2.177, 23.499], [2.588, 8.679, 21.927], [4.335, 3.474, 23.868], [0.84, 10.091, 22.41], [9.711, 1.801, 18.27], [7.799, 4.595, 20.302], [0.859, 2.018, 20.105], [0.762, 5.862, 18.282], [7.851, 9.854, 20.273], [7.84, 4.843, 22.4], [0.838, 6.277, 23.928], [2.514, 7.097, 18.018], [4.339, 1.034, 23.927], [6.086, 3.433, 21.913], [6.086, 8.681, 21.927], [0.858, 4.596, 20.14], [9.3, 10.484, 14.55], [0.839, 1.033, 23.929], [0.841, 3.472, 23.868], [7.31, 6.478, 15.276], [2.589, 7.424, 23.506], [4.275, 4.61, 20.165], [7.844, 6.277, 23.931], [9.588, 0.7, 22.119], [6.091, 0.706, 22.117], [7.898, 7.262, 20.216], [3.084, 2.896, 15.174], [7.816, 2.161, 20.014], [9.459, 7.093, 18.106], [9.59, 5.956, 22.113], [9.587, 8.677, 21.926], [4.338, 6.278, 23.926], [6.021, 3.301, 19.764], [7.837, 10.091, 22.412], [6.089, 2.181, 23.498], [6.652, 7.38, 18.071], [2.544, 3.211, 19.776], [0.859, 9.794, 20.223], [9.494, 9.76, 18.331], [2.589, 2.182, 23.496], [4.353, 9.794, 20.246], [2.587, 5.958, 22.112], [2.554, 4.52, 18.136], [2.673, 9.76, 18.275], [7.838, 0.745, 18.608], [7.839, 1.032, 23.932], [9.59, 7.424, 23.506], [0.839, 8.719, 23.882], [6.09, 7.426, 23.508], [4.432, 7.295, 19.685], [7.834, 8.718, 23.884], [6.09, 4.752, 18.291], [6.025, 1.987, 18.149], [1.192, 2.982, 16.166], [7.041, 1.446, 14.377], [3.346, 9.19, 15.938], [0.834, 6.657, 12.437], [9.494, 2.533, 15.244], [6.856, 5.722, 12.766], [3.751, 10.122, 13.585], [6.153, 9.939, 18.375], [6.108, 9.707, 13.214], [7.984, 8.647, 16.555], [0.632, 5.427, 16.188], [5.194, 6.933, 13.771], [5.153, 2.5, 15.478], [10.118, 6.265, 14.356], [7.955, 0.617, 16.579], [5.728, 9.101, 10.754], [4.108, 7.708, 9.973], [0.829, 7.284, 19.87]]}, "structure_after_r2SCAN": {"cell_angstrom": [10.5, 10.5, 29.0], "elements": "O Si O O O O Si O O O Si O O O Si O O Si O Si O Si O O O Si O Si Si O Si Si O O O O Si O O O O O Si O O O O O Si Si Si Si O O O O O O O O Si O O Si Si Si O O Si O Si O O Hf O Hf Hf Hf Hf O Hf O Hf Hf O O Hf O Hf O Hf O Hf O O Hf O O O Hf O Hf O O O O O O O O O O Hf O O O O O O O O O O O Hf Hf Hf O Hf O O Hf O O O O Hf O Hf O Hf O O O O Nd O Nd O O Nd O O Sr Nd O O Nd Nd O O Sr O", "tags": "0101000010011010010001010111010000100011110111101101010110111110100100111122112212211212121122221111122122211221212221111222122111121211122221211111111111111111111", "positions_angstrom": [[2.121, 7.28, 5.068], [6.768, 9.289, 9.568], [10.264, 1.556, 7.803], [5.518, 3.731, 12.887], [2.691, 8.242, 7.557], [8.355, 8.876, 6.622], [4.831, 10.38, 5.952], [0.05, 10.174, 5.842], [2.327, 2.113, 17.83], [6.27, 8.581, 8.19], [0.687, 0.964, 6.579], [2.408, 8.704, 11.663], [1.474, 2.399, 9.707], [10.127, 7.461, 5.439], [7.424, 1.11, 10.796], [0.096, 8.623, 7.855], [5.405, 4.219, 6.218], [6.087, 4.935, 9.726], [1.073, 3.748, 7.408], [0.381, 2.865, 8.562], [3.674, 9.359, 5.373], [0.097, 10.032, 14.912], [3.021, 3.514, 5.545], [5.718, 8.877, 15.33], [0.8, 4.905, 5.084], [5.11, 2.853, 11.618], [8.11, 8.468, 10.005], [8.503, 1.6, 14.857], [0.868, 6.426, 5.652], [5.41, 3.554, 10.182], [1.425, 3.586, 5.832], [3.498, 0.993, 8.174], [4.831, 1.484, 5.477], [4.603, 10.494, 7.544], [7.152, 0.375, 9.361], [6.742, 6.724, 6.46], [9.913, 8.779, 6.392], [4.023, 2.496, 7.776], [3.353, 0.685, 9.732], [0.864, 0.335, 16.09], [5.981, 1.447, 11.514], [1.488, 7.33, 9.748], [6.857, 8.356, 6.704], [1.738, 0.726, 11.825], [8.755, 4.824, 11.746], [9.971, 3.877, 9.389], [8.294, 7.927, 12.67], [1.055, 6.288, 7.27], [1.043, 7.84, 11.296], [8.739, 8.877, 11.453], [1.317, 7.613, 8.16], [5.635, 7.259, 15.04], [0.813, 2.128, 5.429], [8.312, 2.418, 10.673], [2.126, 0.716, 7.322], [1.31, 9.569, 13.883], [3.508, 2.563, 11.555], [6.137, 9.443, 5.708], [7.616, 4.646, 9.352], [10.346, 8.913, 11.202], [2.35, 10.001, 12.697], [9.98, 8.567, 15.28], [4.494, 6.698, 16.056], [5.452, 5.758, 6.831], [8.705, 3.984, 10.393], [3.242, 7.932, 6.04], [4.287, 6.706, 6.224], [5.852, 6.061, 10.832], [4.372, 2.923, 6.233], [5.309, 5.519, 8.438], [2.473, 1.654, 10.729], [8.156, 10.428, 11.692], [4.21, 2.378, 19.648], [7.752, 6.132, 18.394], [2.494, 3.723, 21.577], [4.244, 5.137, 22.063], [4.092, 6.109, 17.996], [9.544, 3.473, 19.487], [4.244, 10.384, 22.076], [5.998, 6.249, 21.783], [6.071, 8.775, 19.483], [9.492, 3.72, 21.581], [0.744, 5.135, 22.063], [2.51, 8.656, 19.44], [4.267, 0.724, 16.208], [2.493, 0.997, 21.78], [9.496, 8.674, 19.52], [4.242, 9.011, 23.548], [0.718, 0.815, 18.26], [7.74, 3.762, 23.536], [4.296, 0.901, 18.248], [9.416, 4.854, 18.015], [9.494, 2.469, 23.165], [2.493, 8.971, 21.593], [4.24, 3.765, 23.534], [0.745, 10.383, 22.076], [9.614, 2.073, 17.972], [7.679, 4.879, 19.964], [0.769, 2.301, 19.788], [0.654, 6.139, 17.994], [7.759, 10.145, 19.946], [7.746, 5.135, 22.066], [0.743, 6.569, 23.594], [2.405, 7.4, 17.702], [4.244, 1.326, 23.593], [5.991, 3.725, 21.579], [5.991, 8.972, 21.593], [0.761, 4.878, 19.817], [9.413, 10.848, 14.185], [0.744, 1.325, 23.595], [0.746, 3.764, 23.534], [7.193, 6.64, 15.123], [2.494, 7.716, 23.172], [4.176, 4.902, 19.834], [7.749, 6.569, 23.597], [9.494, 0.992, 21.785], [5.996, 0.998, 21.783], [7.796, 7.54, 19.898], [3.144, 3.218, 14.941], [7.699, 2.45, 19.668], [9.336, 7.372, 17.785], [9.495, 6.247, 21.779], [9.492, 8.969, 21.592], [4.244, 6.57, 23.592], [5.923, 3.589, 19.419], [7.742, 10.383, 22.078], [5.994, 2.473, 23.164], [6.515, 7.653, 17.782], [2.445, 3.485, 19.456], [0.772, 10.074, 19.886], [9.38, 10.024, 18.019], [2.495, 2.474, 23.162], [4.274, 10.083, 19.921], [2.492, 6.249, 21.778], [2.442, 4.803, 17.824], [2.618, 10.034, 17.973], [7.762, 1.025, 18.277], [7.744, 1.324, 23.598], [9.495, 7.715, 23.172], [0.744, 9.01, 23.548], [5.996, 7.718, 23.174], [4.321, 7.586, 19.375], [7.739, 9.009, 23.55], [5.966, 5.037, 17.939], [5.937, 2.278, 17.77], [1.25, 3.338, 15.905], [7.092, 1.745, 14.079], [3.283, 9.322, 15.761], [0.808, 6.704, 12.361], [9.502, 2.847, 15.028], [6.837, 5.68, 12.814], [3.715, 10.207, 13.468], [6.086, 10.214, 18.046], [6.043, 9.827, 13.065], [7.871, 8.909, 16.359], [0.587, 5.68, 15.938], [5.2, 7.149, 13.487], [5.192, 2.593, 15.306], [9.992, 6.553, 14.192], [7.951, 0.825, 16.236], [5.651, 9.159, 10.692], [4.131, 7.559, 10.171], [0.724, 7.564, 19.557]]}, "notes_on_the_results": {"known_limit": "Where our DFT code holds a lanthanide's 4f shell in the core, it uses pslibrary's PAW files with an added f projector. That projector was set by agreement with VASP, so a repeat in VASP isn't wholly independent. "}, "run_times": ["melt and quench of 2 cells with the learned potential PET-MAD, 64 runs (163 atoms): 2,033 to 6,012 s each on 4 vCPUs (AMD EPYC, Intel Xeon).", "r²SCAN relaxation in our DFT code, 127 runs (163 atoms): 137 to 803 s each on 16 vCPUs (AMD EPYC, Intel Xeon).", "HSE06 single point in our DFT code, 4 runs (163 atoms): 498 to 912 s each on 16 vCPUs (AMD EPYC, Intel Xeon)."]}